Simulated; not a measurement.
{"formula": "Fe(NO3)3·5H2O", "space_group": "P-1", "property": "band gap", "method": {"name": "HSE06, without phonons or spin–orbit coupling", "program": "dft", "known_error": "In our tests on 44 magnetic insulators of 3d metals, HSE06 missed the measured gap, mostly an edge of absorption, by 0.7 eV on average, and was usually too wide."}, "notes": ["The least direct gap is taken within one spin.", "Excitations within a partly filled d shell can absorb light far below this gap.", "Coordinates of k are in the reciprocal axes of the conventional cell.", "The remaining notes are on the crystal's structure and ground state.", "r²SCAN+U+rVV10 can choose the wrong magnetic order, or give one to a crystal that really has none."], "caution": "The crystal's structure or ground state is in some doubt; see the notes after the results.", "structure": {"cell": {"a": 6.742, "b": 7.021, "c": 11.399, "alpha": 84.97, "beta": 81.54, "gamma": 70.1}, "sites": [["Fe", "2i", 0.2306, 0.2737, 0.2443], ["N", "2i", 0.1397, 0.345, 0.7244], ["N", "2i", 0.2366, 0.7786, 0.0383], ["N", "2i", 0.2847, 0.7174, 0.4645], ["H", "2i", 0.0312, 0.0225, 0.228], ["H", "2i", 0.0244, 0.311, 0.0543], ["H", "2i", 0.0827, 0.8654, 0.6481], ["H", "2i", 0.2591, 0.3267, 0.0077], ["H", "2i", 0.2738, 0.0883, 0.4579], ["H", "2i", 0.2824, 0.3166, 0.461], ["H", "2i", 0.4259, 0.5349, 0.2644], ["H", "2i", 0.447, 0.9351, 0.1433], ["H", "2i", 0.4322, 0.6118, 0.8433], ["H", "2i", 0.4289, 0.0511, 0.7492], ["O", "2i", -0.0078, 0.8592, 0.7254], ["O", "2i", 0.0369, 0.541, 0.3101], ["O", "2i", 0.0768, 0.8588, 0.1088], ["O", "2i", 0.1658, 0.3011, 0.0756], ["O", "2i", 0.215, 0.3976, 0.8023], ["O", "2i", 0.2199, 0.6804, 0.9543], ["O", "2i", 0.2264, 0.1815, 0.6742], ["O", "2i", 0.223, 0.879, 0.5225], ["O", "2i", 0.2647, 0.5607, 0.5156], ["O", "2i", 0.3058, 0.2026, 0.4111], ["O", "2i", 0.3632, 0.7251, 0.3592], ["O", "2i", 0.4143, 0.79, 0.0471], ["O", "2i", 0.4321, 0.431, 0.2094], ["O", "2i", 0.475, 0.0296, 0.1931]], "relaxed_in": "r²SCAN+U+rVV10 (U = 2.5 eV on Fe)", "starting_structure": "a measured one from the Crystallography Open Database"}, "values": {"band_gap_eV": 3.38, "gap_type": "indirect, but nearly direct", "valence_top_at": "zone-boundary point k = (0.5, 0, 0.5)", "conduction_bottom_at": "zone-boundary point k = (0.5, 0.5, 0.5)", "least_direct_gap_eV": 3.4, "least_direct_gap_at": "zone-boundary point k = (0.5, 0, 0.5)", "sizes_of_the_largest_moments_within_atomic_spheres_μB": {"Fe": 4.12}}, "ground_state": {"method": "r²SCAN+U+rVV10", "program": "dft", "energy_above_hull_meV_per_atom": 0, "band_gap_eV": 2.17, "magnetic_order": "ferromagnetic", "kind_of_order_is_decided_in_this_method": false}, "notes_on_the_results": {"notes": ["Both edges belong to the minority spin.", "The remaining notes are on the crystal's structure and ground state.", "The magnetic order is undecided, since the lowest states are too close to rank with confidence."]}, "run_times": {"this_property": ["HSE06 single point with band energies (56 atoms, 18 k-points, bands at 7 k-points, spin-polarised): 94 s on 32 vCPUs (Intel Xeon)."]}}